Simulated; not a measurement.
{"formula": "La2SF4", "space_group": "R-3m", "property": "electronic permittivity and Born charges", "method": {"name": "HSE06 perturbation theory, with the ions held, on the structure from r²SCAN", "program": "dft", "known_error": "In our tests of HSE06 on 19 crystals without moments, the electronic permittivity was typically 2% from the measured one, and at worst 35% too low."}, "notes": ["The indices and the reflectance, at normal incidence, hold well below the gap and above the vibrations, and the polarisability is by Clausius and Mossotti's relation. A single permittivity is a mean over directions, and the single index and the reflectance follow from the mean electronic permittivity. The principal indices are listed lowest first, and the birefringence is their spread.", "Tensors have x along a and y in the plane of a and b, and a Born tensor is that of the atom at its site's listed position, with a row for each direction of the field. An element's sites are numbered in the structure's order.", "The structure's stability wasn't tested in HSE06.", "The remaining notes are on the crystal's structure and ground state.", "The gap of a halide in r²SCAN is typically 25 to 35% too narrow, by our tests."], "structure": {"cell": {"a": 4.16, "c": 22.676}, "sites": [["La", "6c", 0, 0, 0.2455], ["S", "3a", 0, 0, 0], ["F", "6c", 0, 0, 0.1386], ["F", "6c", 0, 0, 0.429]], "relaxed_in": "r²SCAN", "starting_structure": "a calculated one, made by putting other elements into a structure from the Materials Project or the Crystallography Open Database and relaxing it with the learned potential PET-OMat"}, "values": {"electronic_permittivity": 3.65, "refractive_index": 1.91, "principal_refractive_indices": [1.867, 1.933, 1.933], "birefringence": 0.065, "reflectance_below_the_gap": 0.098, "electronic_polarisability_Å3_per_formula_unit": 12.7, "electronic_permittivity_tensor": [[3.74, 0, 0], [0, 3.74, 0], [0, 0, 3.49]], "born_charges_e": [{"site": "La", "mean": 4.18, "tensor": [[4.26, 0, 0], [0, 4.26, 0], [0, 0, 4.04]]}, {"site": "S", "mean": -2.19, "tensor": [[-2.34, 0, 0], [0, -2.34, 0], [0, 0, -1.9]]}, {"site": "F1", "mean": -1.52, "tensor": [[-1.17, 0, 0], [0, -1.17, 0], [0, 0, -2.23]]}, {"site": "F2", "mean": -1.56, "tensor": [[-1.91, 0, 0], [0, -1.91, 0], [0, 0, -0.86]]}]}, "ground_state": {"method": "r²SCAN", "program": "dft", "energy_above_hull_meV_per_atom": 0, "magnetic_order": "none"}, "run_times": {"this_property": ["HSE06 single point (7 atoms, 25 k-points): 6 s on 16 vCPUs (Intel Xeon).", "HSE06 DFPT permittivity and Born charges with their ground state (7 atoms, 25 k-points, further k-points of its own for the field's response): 9 s on 16 vCPUs (AMD EPYC).", "Together these used 4.0 vCPU-minutes."]}}